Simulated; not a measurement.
{"formula": "CsInPu2Cl8", "space_group": "P2/m", "property": "orbital make-up of the electronic states", "method": {"name": "r²SCAN+U (U = 1 eV on Pu), with Löwdin's projections of the states", "program": "dft", "known_error": "We haven't tested it with a U on an f shell, and without a U another choice of orbitals often changes a share by 10 to 60% of itself, and typically moves a centre by 0.1 eV, or by 0.3 for an early metal's d and 0.7 for a metal's p."}, "notes": ["The DFT code projects the states on free atoms' orbitals, made orthogonal by Löwdin's method, and our own script averages over energy, so counts and shares are approximate.", "A shell's centre is the mean energy of the middle 80% of its filled states, over all its element's atoms, and its marks are the means around their 10% and 90% points. Its count includes its share of the bonds, so a formally empty shell has one too.", "Energies are from the valence-band top, and states are counted down to −12 eV, or −17 for Cs 5p, In 5s, In 5p, Pu 6d and Cl 3p. A shell may have gaps between its marks, so its centre is a mean and needn't be a level. Weight in a distant band can pull a mark far out, and the centre too.", "The U lowers the filled states of the shell that it acts on and raises the empty ones, so these figures depend on its size.", "In reality the 5f states of Pu are much changed by spin–orbit coupling and by correlation, which are left out, so their figures are only a rough guide.", "The shares of the highest filled and the lowest empty state are means over any states that are degenerate with them. Those within 0.3 eV can differ, since a flatter band nearby can outweigh that state.", "The rest of the states lies in shells that aren't named, such as most elements' outer s, or in no orbital, as between the atoms. Most metals' empty p shells aren't projected on, so their neighbours' counts and shares take in part of that weight.", "The empty d shell of Cs isn't projected on, so the other atoms' shares take in part of that weight.", "The d shell of Pu is wide enough to take in part of the neighbours' states, so its weight in the filled states can be too high.", "These states are calculated without spin–orbit coupling, which would split Cs 5p and In 5p.", "The remaining notes are on the crystal's structure and ground state.", "With spin–orbit coupling a gap in r²SCAN+U is usually too narrow, so it needn't be nearer the real one than the gap without.", "r²SCAN+U can choose the wrong magnetic order, or give one to a crystal that really has none."], "caution": "The crystal's structure or ground state is in some doubt; see the notes after the results.", "structure": {"cell": {"a": 6.362, "b": 8.666, "c": 7.852, "beta": 90.45}, "sites": [["Cs", "1a", 0, 0, 0], ["In", "1b", 0, 0.5, 0], ["Pu", "2l", 0.5, 0.2542, 0.5], ["Cl", "2m", 0.2682, 0, 0.6132], ["Cl", "2n", 0.2625, 0.5, 0.6237], ["Cl", "4o", 0.2824, 0.2682, 0.2085]], "relaxed_in": "r²SCAN+U (U = 1 eV on Pu)", "starting_structure": "a calculated one from the Alexandria database"}, "values": {"filled_shells": {"Cs 5p": {"electrons_per_atom": 6.0, "centre_eV": -7.18, "lower_mark_eV": -7.2, "upper_mark_eV": -6.8}, "In 5s": {"electrons_per_atom": 1.9, "centre_eV": -2.08, "lower_mark_eV": -4.2, "upper_mark_eV": -0.3}, "In 5p": {"electrons_per_atom": 0.6, "centre_eV": null, "lower_mark_eV": null, "upper_mark_eV": -2.1}, "Pu 6d": {"electrons_per_atom": 1.7, "centre_eV": null, "lower_mark_eV": null, "upper_mark_eV": -2.2}, "Pu 5f": {"electrons_per_atom": 5.2, "centre_eV": -0.49, "lower_mark_eV": -2.1, "upper_mark_eV": 0.0}, "Cl 3p": {"electrons_per_atom": 5.4, "centre_eV": -2.53, "lower_mark_eV": -3.7, "upper_mark_eV": -1.6}}, "shares_within_0.3_eV_of_the_valence_band_top_percent": {"Pu 5f": 87, "Cl 3p": 10, "In 5s": 2, "the rest": 1}, "shares_within_0.3_eV_of_the_conduction_band_bottom_percent": {"Pu 5f": 92, "Cl 3p": 6, "In 5p": 1, "the rest": 2}, "shares_of_the_highest_filled_state_percent": {"Pu 5f": 97, "Cl 3p": 2, "In 5s": 1, "the rest": 1}, "shares_of_the_lowest_empty_state_percent": {"Pu 5f": 94, "Cl 3p": 4, "the rest": 1}}, "ground_state": {"method": "r²SCAN+U", "program": "dft", "energy_above_hull_meV_per_atom": 73, "magnetic_order": "antiferromagnetic"}, "notes_on_the_results": {"notes": ["Part of In 5p lies far down, among the s bands, which pull its lower mark down to −14.3 eV, and can pull its centre too, which comes out at −4.60 eV, so neither is given as a value.", "Part of Pu 6d lies far down, among the s bands, which pull its lower mark down to −14.8 eV, and can pull its centre too, which comes out at −5.50 eV, so neither is given as a value.", "The highest energy at which Cs 5p holds most of the states is −7.06 eV, and the next band begins 2.70 eV above that.", "The remaining notes are on the crystal's structure and ground state.", "The ground state's moments on plutonium are the spins alone, without the orbital moments that spin–orbit coupling brings. The real moments on plutonium, and their order, may be quite different, or they may vanish.", "The electrons with a U may settle in several states, and this is the lowest that a search found in this cell."]}, "run_times": {"this_property": ["r²SCAN+U single point with density of states (24 atoms, 3×3×3 k-mesh, 252-point k-mesh for the density of states, spin-polarised): 6.0 min on 16 vCPUs (Intel Xeon)."]}}